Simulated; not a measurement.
{"formula": "CsAuSe2", "space_group": "P4/mbm", "property": "refractive index and optical absorption", "method": {"name": "r²SCAN+rVV10 by independent particles, moved to HSE06's gap, without excitons, local fields, phonons or spin–orbit coupling", "program": "dft", "known_error": "In our tests on 54 crystals with direct gaps over 1.2 eV, it missed the refractive index measured below the gap by 3% on average, while Abbe numbers were about a quarter too high, and absorption near the edge was often only half the measured."}, "notes": ["If p, d or f levels of Au form a band edge, spin–orbit coupling mixes them, which can brighten a weak or forbidden transition, though not one that parity forbids.", "The onsets share the error of HSE06's gap. In our tests on 150 semiconductors to which it gave 1 to 4 eV, HSE06 missed the measured gap by 0.3 eV on average, and was up to about 1 eV too narrow in ionic ones.", "Coordinates of k are in the reciprocal axes of the conventional cell."], "caution": "Some of these results are doubtful; see the notes after them.", "values": {"refractive_index_at_long_wavelengths": 2.62, "electronic_permittivity": 6.86, "refractive_index_at_589_nm": 3.21, "refractive_index_at_589_nm_by_polarisation": {"across c": 2.67, "along c": 4.09}, "birefringence_at_long_wavelengths": 0.786, "birefringence_at_589_nm": 1.417, "abbe_number": null, "onset_of_direct_absorption_at_1_per_μm_eV": 2.16, "onset_above_band_gap_eV": 0.46, "onset_of_direct_absorption_at_10_per_μm_eV": 2.54, "direct_absorption_at_589_nm_per_μm": 0.33, "efficiency_of_an_ideal_solar_cell_0.5_μm_thick_by_direct_absorption_percent": 14.4}, "structure": {"cell": {"a": 8.215, "c": 3.744}, "sites": [["Cs", "2a", 0, 0, 0], ["Au", "2d", 0, 0.5, 0], ["Se", "4h", 0.1414, 0.6414, 0.5]], "relaxed_in": "r²SCAN+rVV10", "starting_structure": "a calculated one, made by putting other elements into a structure from the Materials Project or the Crystallography Open Database and relaxing it with the learned potential PET-OMat"}, "ground_state": {"method": "r²SCAN+rVV10", "program": "dft", "energy_above_hull_meV_per_atom": 0, "magnetic_order": "none"}, "notes_on_the_results": {"notes": ["Every transition is moved up by 0.66 eV, which makes the least direct gap 2.10 eV, as in HSE06. The band gap in HSE06 is 1.70 eV, and without phonons nothing is absorbed between the two.", "The transition across r²SCAN+rVV10's least direct gap, at a point near k = (0.5, 0.5, 0.2), is weak: its Kane energy 2|p|²/m is 0.06 eV, as a mean over polarisations (0.10 across c and 0.00 along c). Several states lie at each end, and the Kane energy is summed over those at one end. The first transition at that point whose mean Kane energy is 1 eV or more lies 0.42 eV higher.", "The polarisations' onsets lie close together: their spread, from where one reaches 1 per μm to where all do, is 0.01 eV.", "Up to 9 eV, the mean ε₂, smoothed by 0.1 eV, has peaks of 17 at 2.8 eV, 4.8 at 5.5 eV and 7.5 at 6.6 eV.", "Light of 589 nm lies above the direct gap, so the index there is the real part of a complex one, which we haven't tested and which can change fast with the wavelength. The mean index rises by 1.2753 from 656 to 486 nm, for an Abbe number of 1.7, which doesn't count, since the crystal absorbs at or near those wavelengths.", "Sunlight (AM1.5G) offers 22.5 mA/cm² above the band gap of 1.70 eV, of which a film 500 nm thick on a mirror, with no reflection at its front, absorbs 11.3 by direct transitions. With only the radiative loss of a perfect absorber with that gap, a film's efficiency would be 14.4%. With so indirect a gap a real film also absorbs with a phonon's help, as silicon does, and could be far more efficient.", "The remaining notes are on the crystal's structure and ground state.", "Learned potentials relaxed some other structures of this formula and put them higher, and DFT didn't calculate them, so one may still be lower.", "At its size, the gap in r²SCAN+rVV10 is typically 20 to 40% too narrow, by our tests, and can be under half the real one."]}, "run_times": {"this_property": ["HSE06 single point with band energies (8 atoms, 64 k-points, bands at 3 k-points): 21 s on 16 vCPUs (AMD EPYC).", "r²SCAN+rVV10 single point with independent-particle optics (8 atoms, 72 k-points, 36-point k-mesh for the optics, 105 bands, k·p interpolation between the k-points): 52 s on 4 vCPUs (AMD EPYC).", "r²SCAN+rVV10 single point with independent-particle optics (8 atoms, 72 k-points, 1 k-point for the optics, 14 empty bands): 19 s on 4 vCPUs (AMD EPYC).", "Together these used 10 vCPU-minutes."]}}